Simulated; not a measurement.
{"formula": "Zr10Si3Sb3", "space_group": "P-62m", "property": "orbital make-up of the electronic states", "method": {"name": "r²SCAN, with Löwdin's projections of the states", "program": "our DFT code", "known_error": "In our tests on 61 crystals, our DFT code and VASP agreed within 0.05 eV on a centre and 1 point on a share nine times in ten, but another choice of orbitals often changes a share by 10 to 60% of itself, and typically moves a centre by 0.1 eV, or by 0.3 for an early metal's d and 0.7 for a metal's p."}, "notes": ["Our DFT code projects the states on free atoms' orbitals, made orthogonal by Löwdin's method, and our own script averages over energy, so counts and shares are approximate.", "A shell's centre is the mean energy of the middle 80% of its filled states, over all its element's atoms, and its marks are the means around their 10% and 90% points. Its count includes its share of the bonds, so a formally empty shell has one too.", "Energies are from the Fermi level, and states are counted down to −17 eV. A shell may have gaps between its marks, so its centre is a mean and needn't be a level. Weight in a distant band can pull a mark far out, and the centre too.", "Densities of states are of both spins, and are converged to about 5%, except beside narrow peaks and in dips. Those at the Fermi level are averaged over about 0.1 eV, so beside a steep edge they take in its tail.", "The rest of the states lies in shells that aren't named, such as most elements' outer s, or in no orbital, as between the atoms. Most metals' empty p shells aren't projected on, so their neighbours' counts and shares take in part of that weight.", "These states are calculated without spin–orbit coupling, which would split Sb 5p."], "structure": {"cell": {"a": 8.252, "c": 5.665}, "sites": [["Zr", "3f", 0.2562, 0, 0], ["Zr", "3g", 0.7523, 0, 0.5], ["Zr", "4h", "1/3", "2/3", 0.2411], ["Si", "3f", 0.6171, 0, 0], ["Sb", "3g", 0.3944, 0, 0.5]], "relaxed_in": "r²SCAN", "starting_structure": "a calculated one, made by putting other elements into a structure from the Materials Project or the Crystallography Open Database and relaxing it with the learned potential PET-OMat"}, "values": {"filled_shells": {"Zr 4d": {"electrons_per_atom": 3.2, "centre_eV": -2.11, "lower_mark_eV": -5.6, "upper_mark_eV": -0.5}, "Si 3p": {"electrons_per_atom": 3.1, "centre_eV": -2.93, "lower_mark_eV": -5.0, "upper_mark_eV": -1.7}, "Sb 5s": {"electrons_per_atom": 1.4, "centre_eV": -10.72, "lower_mark_eV": -11.2, "upper_mark_eV": -8.2}, "Sb 5p": {"electrons_per_atom": 3.5, "centre_eV": -4.01, "lower_mark_eV": -5.5, "upper_mark_eV": -2.1}}, "states_at_the_fermi_level_per_eV_per_atom": 0.55, "mean_states_per_eV_per_atom_in_ranges_from_the_fermi_level": {"−1.5 to 0 eV": 0.67, "−0.3 to 0 eV": 0.48, "0 to 0.3 eV": 0.92, "0 to 1.5 eV": 0.69}, "shares_at_the_fermi_level_percent": {"Zr 4d": 87, "Si 3p": 3, "Sb 5p": 2, "the rest": 8}, "states_at_the_fermi_level_per_eV_per_atom_of_its_element": {"Zr 4d": 0.77, "Si 3p": 0.08, "Sb 5s": 0.012, "Sb 5p": 0.06}}, "ground_state": {"method": "r²SCAN", "program": "our DFT code", "energy_above_hull_meV_per_atom": 83, "magnetic_order": "none"}, "notes_on_the_results": {"notes": ["Within 1.5 eV of the Fermi level the density of states, per eV and atom and averaged over about 0.1 eV, is highest (1.23) at −1.35 eV. It stays above half of that from −1.68 to −0.88 eV, which reaches beyond those 1.5 eV. Within 1.5 eV of the Fermi level it is lowest (0.41) at −0.40 eV."]}, "run_times": {"this_property": ["Our DFT code, r²SCAN single point with density of states (16 atoms, 175 k-points, 972-point k-mesh for the density of states): 40 s on 16 vCPUs (AMD EPYC)."]}}